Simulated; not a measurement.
{"formula": "Ni5Pt3", "space_group": "P4/mmm", "property": "orbital make-up of the electronic states", "method": {"name": "r²SCAN, with Löwdin's projections of the states", "program": "our DFT code", "known_error": "In our tests on 61 crystals, our DFT code and VASP agreed within 0.05 eV on a centre and 1 point on a share nine times in ten, but another choice of orbitals often changes a share by 10 to 60% of itself, and typically moves a centre by 0.1 eV, or by 0.3 for an early metal's d and 0.7 for a metal's p."}, "notes": ["Our DFT code projects the states on free atoms' orbitals, made orthogonal by Löwdin's method, and our own script averages over energy, so counts and shares are approximate.", "A shell's centre is the mean energy of the middle 80% of its filled states, over all its element's atoms, and its marks are the means around their 10% and 90% points. Its count includes its share of the bonds, so a formally empty shell has one too.", "Energies are from the Fermi level, and states are counted down to −12 eV. A shell may have gaps between its marks, so its centre is a mean and needn't be a level. Weight in a distant band can pull a mark far out, and the centre too.", "Densities of states are of both spins, and are converged to about 5%, except beside narrow peaks and in dips. Those at the Fermi level are averaged over about 0.1 eV, so beside a steep edge they take in its tail.", "The rest of the states lies in shells that aren't named, such as most elements' outer s, or in no orbital, as between the atoms. Most metals' empty p shells aren't projected on, so their neighbours' counts and shares take in part of that weight.", "These states are calculated without spin–orbit coupling, which would split Pt 5d.", "The remaining notes are on the crystal's structure and ground state.", "r²SCAN can give a metal moments that are too large, or that the real one lacks, and can choose the wrong order."], "caution": "The crystal's structure or ground state is in some doubt; see the notes after the results.", "structure": {"cell": {"a": 2.68, "c": 13.931}, "sites": [["Ni", "1a", 0, 0, 0], ["Ni", "2g", 0, 0, 0.2601], ["Ni", "2h", 0.5, 0.5, 0.37], ["Pt", "1b", 0, 0, 0.5], ["Pt", "2h", 0.5, 0.5, 0.1299]], "relaxed_in": "r²SCAN", "starting_structure": "a calculated one from the Alexandria database"}, "values": {"filled_shells": {"Ni 3d": {"electrons_per_atom": 8.8, "centre_eV": -2.09, "lower_mark_eV": -4.2, "upper_mark_eV": -0.6}, "Pt 5d": {"electrons_per_atom": 9.0, "centre_eV": -3.73, "lower_mark_eV": -6.1, "upper_mark_eV": -0.9}}, "states_at_the_fermi_level_per_eV_per_atom": 1.1, "mean_states_per_eV_per_atom_in_ranges_from_the_fermi_level": {"−1.5 to 0 eV": 1.85, "−0.3 to 0 eV": 1.25, "0 to 0.3 eV": 0.93, "0 to 1.5 eV": 0.63}, "shares_at_the_fermi_level_percent": {"Ni 3d": 72, "Pt 5d": 19, "the rest": 9}, "states_at_the_fermi_level_per_eV_per_atom_of_its_element": {"Ni 3d": 1.27, "Pt 5d": 0.55}}, "ground_state": {"method": "r²SCAN", "program": "our DFT code", "energy_above_hull_meV_per_atom": 37, "magnetic_order": "ferromagnetic"}, "notes_on_the_results": {"notes": ["Within 1.5 eV of the Fermi level the density of states, per eV and atom and averaged over about 0.1 eV, is highest (2.91) at −1.15 eV. Within 1.5 eV of the Fermi level it is lowest (0.24) at the upper end of that range.", "The remaining notes are on the crystal's structure and ground state.", "Another structure of this formula, one from Alexandria in space group Cmmm, lies 23 meV per atom below the crystal."]}, "run_times": {"this_property": ["Our DFT code, r²SCAN single point with density of states (8 atoms, 507 k-points, 2,880-point k-mesh for the density of states, spin-polarised): 30 s on 16 vCPUs (AMD EPYC)."]}}